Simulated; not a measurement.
{"formula": "ZnMnWO6", "space_group": "P4_2nm", "property": "lattice thermal conductivity", "of": {"temperature_K": 600}, "method": {"name": "the phonons' Boltzmann equation with three-phonon, four-phonon and isotope scattering but none by spins, and wave-like tunnelling between branches, on forces from r²SCAN+U", "program": "The DFT code, phono3py 4.13 and FourPhonon 1.3, with our own scripts for the force constants", "known_error": "In our test of r²SCAN near 300 K on 7 crystals with such strongly damped phonons, it was typically a factor of 1.4 from the measured value, and mostly too low. None of those was a metal or a magnet, or held hydrogen."}, "notes": ["The crystal is taken as perfectly ordered, and any mixing of its elements on one kind of site, as in a solid solution, would usually lower the conductivity, and greatly if their masses differ widely.", "The conductivity is a mean over directions, for the perfect lattice as it is at 0 K, whether or not that survives to this temperature.", "The force constants were fitted to the forces in 40 randomly displaced supercells, with Born charges found by perturbation theory with PBEsol+U, on the crystal as relaxed in that, with a U of 3.9 eV on Mn and 6.2 eV on W.", "The forces are those of the antiferromagnetic state that was calculated, at 0 K. Heat that the spins carry is left out, and so is their scattering of phonons. That scattering would lower the lattice's part, above all where the spins are disordered. In our test at 300 K, MnF₂, MnO and MnTe, and NiO and Fe₂O₃ with a U, came out at 0.7 to 1.4 times their measured conductivities, but Cr₂O₃ at 3.4 times.", "The strongest bonds set the cubic forces' share, which says little of a loosely held atom.", "The carriers' medians are weighted by the heat that each mode carries, and that of the free path needn't be the product of the other two. These medians follow whichever modes still carry the heat, so more scattering can raise them.", "Branches are counted from the lowest at each wavevector.", "The phonons' mesh has 405 wavevectors, and a listed mode's share of the heat is that of all its equivalent wavevectors together. The modes nearest Γ also stand for the longer waves that the mesh misses, so their shares, and those of the lowest frequencies, depend on the mesh.", "Tunnelling between branches is in the conductivity, and is left out of the shares of the heat and of the medians.", "The heat capacity and the diffusivity too are the vibrations' alone.", "Wavevectors q are in the reciprocal axes of the conventional cell.", "The values leave out spin–orbit coupling.", "The remaining notes are on the crystal's structure and ground state.", "In our tests on oxides, the gap in r²SCAN with a U missed measured ones by 0.5 eV on average, and was about as often too wide as too narrow.", "r²SCAN+U can choose the wrong magnetic order, or give one to a crystal that really has none."], "caution": "Some of these results are doubtful; see the notes after them.", "structure": {"cell": {"a": 4.592, "c": 8.86}, "sites": [["Zn", "2a", 0, 0, 0], ["Mn", "2a", 0, 0, 0.3295], ["W", "2a", 0, 0, 0.6675], ["O", "4c", 0.1846, 0.1846, 0.4955], ["O", "4c", 0.2036, 0.2036, 0.1749], ["O", "4c", 0.2096, 0.2096, 0.8156]], "relaxed_in": "r²SCAN+U (U = 1.7 eV on Mn and 3 eV on W)", "starting_structure": "a calculated one from the Alexandria database"}, "values": {"conductivity_W_per_m_K": 3.7, "conductivity_by_axis_W_per_m_K": {"a": 4.0, "b": 4.0, "c": 3.2}, "isotopically_pure_conductivity_W_per_m_K": 3.7, "conductivity_in_100_nm_grains_W_per_m_K": 3.0, "conductivity_by_axis_within_one_100_nm_grain_W_per_m_K": {"a": 3.2, "b": 3.2, "c": 2.5}, "frequency_below_which_heat_is_carried_in_100_nm_grains_cm-1": {"50%": 80, "90%": 264}, "percent_of_heat_by_the_lowest_three_branches_in_100_nm_grains": 63, "lattice_thermal_diffusivity_mm2_per_s": 1.0, "isochoric_heat_capacity_MJ_per_m3_K": 3.66, "heat_carriers": {"median_free_path_nm": 20, "median_speed_km_per_s": 3.4, "median_lifetime_ps": 5.6, "percent_of_heat_capacity_that_carries_half_the_heat": 0.52}, "frequency_below_which_heat_is_carried_cm-1": {"50%": 62, "90%": 198}, "percent_of_heat_by_frequency_cm-1": {"0 to 50": 34, "50 to 100": 41, "100 to 150": 11, "150 to 200": 4, "200 to 250": 2, "250 to 300": 2, "300 to 350": 1, "over 350": 5}, "percent_of_heat_by_branch": {"1": 32, "2": 18, "3": 21, "4": 5, "5": 7, "6": 2, "7 to 54": 15}, "modes_that_carry_the_most_heat": [{"branch": 1, "at": "q = (1/9, 0, 0)", "equivalent_wavevectors": 4, "frequency_cm-1": 30, "speed_km_per_s": 3.6, "lifetime_ps": 34, "percent_of_heat": 6.2}, {"branch": 3, "at": "q = (1/9, 0, 0)", "equivalent_wavevectors": 4, "frequency_cm-1": 50, "speed_km_per_s": 6.0, "lifetime_ps": 11, "percent_of_heat": 5.9}, {"branch": 3, "at": "q = (0, 0, 1/5)", "equivalent_wavevectors": 2, "frequency_cm-1": 57, "speed_km_per_s": 7.4, "lifetime_ps": 14, "percent_of_heat": 4.9}, {"branch": 1, "at": "q = (1/9, 0, 1/5)", "equivalent_wavevectors": 8, "frequency_cm-1": 39, "speed_km_per_s": 3.5, "lifetime_ps": 16, "percent_of_heat": 4.7}, {"branch": 3, "at": "q = (1/9, 0, 1/5)", "equivalent_wavevectors": 8, "frequency_cm-1": 74, "speed_km_per_s": 6.0, "lifetime_ps": 4.4, "percent_of_heat": 3.7}, {"branch": 1, "at": "q = (1/9, 1/9, 0)", "equivalent_wavevectors": 4, "frequency_cm-1": 29, "speed_km_per_s": 2.6, "lifetime_ps": 38, "percent_of_heat": 3.1}, {"branch": 1, "at": "q = (2/9, 1/9, 0)", "equivalent_wavevectors": 8, "frequency_cm-1": 60, "speed_km_per_s": 4.9, "lifetime_ps": 6.4, "percent_of_heat": 2.9}, {"branch": 2, "at": "q = (1/9, 0, 1/5)", "equivalent_wavevectors": 8, "frequency_cm-1": 48, "speed_km_per_s": 4.4, "lifetime_ps": 6.1, "percent_of_heat": 2.7}], "heat_capacity_weighted_anharmonic_linewidth_percent_of_frequency": 5.0, "cubic_forces_at_classical_thermal_displacements_percent_of_harmonic": 20, "four_phonon_percent_of_heat_carrying_phonons_scattering": 13, "tunnelling_percent_of_conductivity": 22}, "ground_state": {"method": "r²SCAN+U", "program": "dft", "energy_above_hull_meV_per_atom": 59, "magnetic_order": "antiferromagnetic"}, "notes_on_the_results": {"notes": ["The conductivity would be 12% higher without four-phonon scattering, and unchanged in the relaxation-time approximation.", "Our own correction for the longest sound waves, which phono3py's mesh samples poorly, gives 14% of the conductivity.", "The grains' walls are taken to scatter every phonon. The conductivity in grains includes 0.81 W/(m K) of tunnelling, which was calculated again with the walls' scattering added to the modes' widths. The values by axis within one grain include tunnelling.", "Tunnelling isn't calculated again for the mean values without four-phonon scattering and with one isotope of each element, but is held at 0.81 W/(m K).", "By the fitted force constants, the lowest optical mode at Γ is 71 cm⁻¹, moving the atoms mostly perpendicular to c, with 64% of its kinetic energy on W and 23% on Zn; and the lowest mode of the waves that double the cell, at Z, is 56 cm⁻¹, moving the atoms mostly perpendicular to c, with 50% of its kinetic energy on W, 24% on Zn, 15% on O and 11% on Mn. A mode can be low because its atoms are heavy, so these shares needn't show which atom is held most loosely.", "At 600 K its phonons are strongly damped. Heat then also shifts their frequencies, which is left out, and can change the value by a third or more.", "A separate calculation of its harmonic spectrum, by frozen waves, found no imaginary mode at its own wavevectors."]}, "run_times": {"this_property": ["Drawing of randomly displaced supercells: 3 s on 4 vCPUs (AMD EPYC).", "r²SCAN+U single point, 44 runs (spin-polarised): from 36 s (108 atoms, 2×2×2 k-mesh) to 5.0 min (180 atoms, 12 k-points) on 16 vCPUs, summing to 68 min.", "PBEsol+U single point (36 atoms, 32 k-points, spin-polarised): 20 s on 4 vCPUs (AMD EPYC).", "PBEsol+U single point (36 atoms, 147 k-points, spin-polarised): 22 s on 16 vCPUs (AMD EPYC).", "PBEsol+U relaxation (36 atoms, 32 k-points, spin-polarised, 5 steps): 23 s on 16 vCPUs (AMD EPYC).", "PBEsol+U single point with band energies, 2 runs (36 atoms, 147 k-points, spin-polarised): 20 s (bands at 3 k-points) and 41 s (bands at 39 k-points) on 16 vCPUs (AMD EPYC).", "PBEsol+U DFPT permittivity and Born charges with their ground state (36 atoms, 75 k-points, further k-points of its own for the field's response, spin-polarised): 1.7 min on 16 vCPUs (AMD EPYC).", "phono3py and FourPhonon, phonon Boltzmann transport with three-phonon scattering and randomly sampled four-phonon processes, after a fit of force constants to given forces (18 atoms, 405 three-phonon q-points): 2.8 min on 16 vCPUs (AMD EPYC).", "Together these used 20 vCPU-hours."]}}